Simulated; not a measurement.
{"formula": "MgPd4Sb2", "space_group": "P4/mmm", "property": "plasma frequency and Fermi velocity", "method": {"name": "r²SCAN", "program": "The DFT code and BoltzTraP2 26.3.1", "known_error": "In our tests on 28 metals, its plasma frequencies missed the measured ones by 13% in the median and were mostly too high, most of all in the magnets Fe and FeSn, at 1.7 and 2.6 times the measured."}, "notes": ["BoltzTraP2 interpolated the bands from 390 irreducible k-points. The sums over the Fermi surface are at 300 K, without spin–orbit coupling. The plasma frequency is Drude's, unscreened. All electrons are taken to have one mean free path λ, which isn't calculated. Correlations that make electrons heavier are left out."], "structure": {"cell": {"a": 4.476, "c": 6.354}, "sites": [["Mg", "1a", 0, 0, 0], ["Pd", "4i", 0, 0.5, 0.2525], ["Sb", "1b", 0, 0, 0.5], ["Sb", "1c", 0.5, 0.5, 0]], "relaxed_in": "r²SCAN", "starting_structure": "a calculated one from the Alexandria database"}, "values": {"plasma_frequency_eV": 6.38, "rms_fermi_velocity_1e5_m_per_s": 7.92, "resistivity_times_mean_free_path_1e-16_ohm_m2": 9.75, "lowest_plasma_frequency_eV": 6.26, "highest_plasma_frequency_eV": 6.44, "resistivity_times_mean_free_path_along_best_axis_1e-16_ohm_m2": 9.57, "resistivity_times_mean_free_path_along_worst_axis_1e-16_ohm_m2": 10.1}, "ground_state": {"method": "r²SCAN", "program": "dft", "energy_above_hull_meV_per_atom": 81, "magnetic_order": "none"}, "notes_on_the_results": {"notes": ["The plasma frequency is 6.44 eV in the ab plane and 6.26 along c, with a root mean square of 6.38. On their own k-mesh, these sums have 0.45 states per eV and atom at the Fermi level.", "The resistivity times λ is 9.57 × 10⁻¹⁶ Ω m² in the ab plane and 10.1 along c, with a harmonic mean of 9.75."]}, "run_times": {"this_property": ["r²SCAN single point with band energies, 2 runs (7 atoms, 384 k-points): 13 s (bands at 72 k-points) and 27 s (bands at 168 k-points) on 4 vCPUs.", "r²SCAN single point with band energies, 3 runs (7 atoms, 384 k-points): from 6 s (bands at 390 k-points) to 9 s (bands at 320 k-points) on 16 vCPUs (AMD EPYC), summing to 23 s.", "BoltzTraP2, band interpolation and Boltzmann transport, 3 runs (7 atoms, 6 bands): from 11 s (72 irreducible k-points) to 14 s (390 irreducible k-points) on 4 vCPUs (AMD EPYC), summing to 38 s.", "Together these used 11 vCPU-minutes."]}}